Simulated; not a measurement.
{"formula": "Li3CrH2O2", "space_group": "Cmmm", "property": "Bader charges", "method": {"name": "r²SCAN, with Bader's analysis of the density", "program": "our DFT code", "known_error": "In our tests on over 100 crystals, our DFT code's and VASP's mean charges of an element differed by 0.01 e in the median, and by about 0.3 e at most, in perchlorates, where our DFT code's match a calculation with all the electrons."}, "notes": ["A Bader charge is not an oxidation state: in a salt it's usually smaller, and in an alloy it also counts how the atoms share the space.", "Our own script averages the atoms' charges, and gives any maximum of the density on a bond between two like atoms of a non-metal or metalloid to those atoms.", "The remaining notes are on the crystal's structure and ground state.", "r²SCAN can choose the wrong magnetic order, or give one to a crystal that really has none."], "caution": "The crystal's structure or ground state is in some doubt; see the notes after the results.", "values": {"mean_charges_e": {"Li": 0.89, "Cr": 1.63, "O": -1.45, "H": -0.69}, "mean_basin_volumes_Å3": {"Li": 3.0, "Cr": 8.4, "O": 13.8, "H": 9.5}}, "structure": {"cell": {"a": 5.75, "b": 7.812, "c": 2.848}, "sites": [["Li", "2a", 0, 0, 0], ["Li", "4f", 0.25, 0.25, 0.5], ["Cr", "2b", 0.5, 0, 0], ["O", "4h", 0.2603, 0, 0.5], ["H", "4i", 0, 0.2717, 0]], "relaxed_in": "r²SCAN", "starting_structure": "a calculated one, made by putting other elements into a structure from the Materials Project or the Crystallography Open Database and relaxing it with the learned potential PET-OMat"}, "ground_state": {"method": "r²SCAN", "program": "our DFT code", "energy_above_hull_meV_per_atom": 0, "magnetic_order": "antiferromagnetic"}, "notes_on_the_results": {"notes": ["The remaining notes are on the crystal's structure and ground state.", "Without a U, the gap in r²SCAN of a compound with moments on an open d shell can be several times too narrow."]}, "run_times": {"this_property": ["Our DFT code, r²SCAN single point with Bader charges (16 atoms, 300 k-points, spin-polarised): 14 s on 16 vCPUs (Intel Xeon)."]}}